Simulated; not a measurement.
{"formula": "NaTlMnBr6", "space_group": "P312", "property": "altermagnetism and spin splitting", "method": {"name": "r²SCAN+U+rVV10 (U = 1.7 eV on Mn)", "program": "dft", "known_error": "Its classing of a given order agreed with a second analysis for all 137 antiferromagnets in our tests, so it is as sure as the calculated order and structure."}, "notes": ["These values belong to the calculated collinear order, which may well not be the real one, and another order would have others.", "The values leave out spin–orbit coupling.", "The remaining notes are on the crystal's structure and ground state.", "In our tests on five chlorides and bromides, the gap in r²SCAN with a U was up to 1.5 eV too narrow.", "r²SCAN+U+rVV10 can choose the wrong magnetic order, or give one to a crystal that really has none."], "structure": {"cell": {"a": 6.882, "c": 6.198}, "sites": [["Na", "1a", 0, 0, 0], ["Tl", "1d", "1/3", "2/3", 0.5], ["Mn", "1e", "2/3", "1/3", 0], ["Br", "6l", 0.3501, 0.0138, 0.7468]], "relaxed_in": "r²SCAN+U+rVV10 (U = 1.7 eV on Mn)", "starting_structure": "a calculated one from the Alexandria database"}, "values": {"is_altermagnet": false, "largest_spin_moment_within_a_sphere_μB": 4.53}, "ground_state": {"method": "r²SCAN+U+rVV10", "program": "dft", "energy_above_hull_meV_per_atom": 68, "magnetic_order": "antiferromagnetic"}, "notes_on_the_results": {"notes": ["In the calculated order, spins are opposed in all of the Mn–Mn pairs at 6.20 Å and in 2/3 at 6.88 Å. The real crystal's pattern can be another.", "It isn't an altermagnet, since a translation takes one spin's atoms to the other's, which makes the two spins' bands the same at every k-point. None of the orders that were searched is one."]}}